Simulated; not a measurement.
{"formula": "TiFeIr4Zn2", "space_group": "P4/mmm", "property": "electric field gradients and quadrupole couplings", "method": {"name": "r²SCAN", "program": "dft", "known_error": "These runs use the DFT code's usual PAW data, as the ground state did."}, "notes": ["The gradients are for atoms at rest. Vzz is the tensor's principal value of largest size. A coupling is the size of eQVzz/h, for the isotope's tabulated quadrupole moment Q (Stone, IAEA, INDC(NDS)-0833, 2021). A site's number counts its element's sites in the structure's order.", "Spin–orbit coupling is left out, which can move the gradients at and beside Ir. In our tests it moved some heavy elements' by next to nothing, and Bi's in Bi₂Se₃ by over half.", "The gradients are those of the magnetic state, whose order, uneven filling of the orbitals or slight distortion can give a site a gradient or an asymmetry that the structure's symmetry forbids. Where it makes a site's atoms differ, the largest is given. An NQR line leaves out the hyperfine field of that order, which would split it.", "The remaining notes are on the crystal's structure and ground state.", "r²SCAN can give a metal moments that are too large, or that the real one lacks, and can choose the wrong order."], "caution": "Some of these results are doubtful; see the notes after them.", "structure": {"cell": {"a": 4.266, "c": 6.045}, "sites": [["Ti", "1a", 0, 0, 0], ["Fe", "1d", 0.5, 0.5, 0.5], ["Ir", "4i", 0, 0.5, 0.2541], ["Zn", "1b", 0, 0, 0.5], ["Zn", "1c", 0.5, 0.5, 0]], "relaxed_in": "r²SCAN", "starting_structure": "a calculated one from the Open Quantum Materials Database"}, "values": {"sites": {"Ti": {"Vzz_1e21_V_per_m2": -0.35, "asymmetry": 0.0, "isotope": "49Ti", "quadrupole_coupling_size_MHz": 2.08, "highest_NQR_line_MHz": 0.446}, "Fe": {"Vzz_1e21_V_per_m2": 0.39, "asymmetry": 0.0}, "Ir": {"Vzz_1e21_V_per_m2": -3.03, "asymmetry": 0.24, "Vzz_axis": "at right angles to c", "isotope": "191Ir", "quadrupole_coupling_size_MHz": 59.8, "highest_NQR_line_MHz": 30.2}, "Zn1": {"Vzz_1e21_V_per_m2": -0.28, "asymmetry": 0.0, "isotope": "67Zn", "quadrupole_coupling_size_MHz": 0.823, "highest_NQR_line_MHz": 0.247}, "Zn2": {"Vzz_1e21_V_per_m2": 0.24, "asymmetry": 0.0, "isotope": "67Zn", "quadrupole_coupling_size_MHz": 0.703, "highest_NQR_line_MHz": 0.211}}}, "ground_state": {"method": "r²SCAN", "program": "dft", "energy_above_hull_meV_per_atom": 0, "magnetic_order": "ferromagnetic"}, "notes_on_the_results": {"notes": ["By Löwdin's projections in the DFT code, Ir's d orbitals hold 8.23 electrons, and dxy + dx²−y² − (dxz + dyz)/2 − dz² is −0.02, with z along the axis of Vzz. These counts move charge from anions to cations, so they compare only between sites with like neighbours, and to about 0.03 electron. A positive imbalance makes Vzz more positive, but uneven p orbitals, which aren't counted, often outweigh it.", "The gradient at Ir is less sure than the known error says.", "At Ti, Fe, Zn1 and Zn2, a coarser mesh of k-points may change the gradient by up to a quarter, or by 0.04 × 10²¹ V/m² where it is small."]}, "run_times": {"this_property": ["r²SCAN single point with electric field gradients (8 atoms, 3,528 k-points, spin-polarised): 91 s on 16 vCPUs (Intel Xeon).", "r²SCAN single point with electric field gradients on a coarser k-mesh as a check (8 atoms, 1,694 k-points, spin-polarised): 86 s on 4 vCPUs (Intel Xeon).", "r²SCAN single point (8 atoms, 768 k-points, spin-polarised): 66 s on 4 vCPUs (AMD EPYC).", "Together these used 34 vCPU-minutes."]}}